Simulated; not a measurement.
{"property": "adsorption energy", "adsorbate": "NbCl5", "adsorbate_name": "niobium pentachloride", "adsorbate_formula": "Cl5Nb", "surface": "a free monolayer of MoS₂", "series": ["Adsorption of the compounds MCl5 on a free monolayer of MoS₂, changing the central atom M"], "definition": "The energy of the slab with one adsorbate, less those of the relaxed clean slab and the free adsorbate, so that a negative one means binding. It has no zero-point, thermal or spin–orbit term.", "method": "Plane-wave PAW DFT, with a dipole correction and Gaussian smearing of 0.01 eV, extrapolated to none. r²SCAN+rVV10 relaxed the slabs at a cutoff of 570 eV with a shifted 2×2 mesh. rev-vdW-DF2, RPBE-D3, HSE06-D3 and ωB97M-V are self-consistent single points on those structures, at 510 eV (570 for ωB97M-V). D3 is the dftd3 library's, with zero damping for RPBE and Becke–Johnson damping for HSE06. The free adsorbate is in a box, at Γ. The DFT code's cutoffs are the middle of a smooth edge, and its single points have its search for lower electronic states. The slab's runs have no spin, and that with the adsorbate was tested for a magnetic state.", "slab": "The sheet has the bulk crystal's lattice, and one atom is held so that it can't drift. Its cell has 32 S and 16 Mo, and one adsorbate on one side, which is 0.72 per nm².", "search": "The learned potential PET-MAD with D3 and another learned potential proposed poses from 208 starts and 48 further moves. DFT took a few steps in 10 trials, and went on to relax 4. The search was for the whole molecule, and didn't look for its reactions, whose products may lie much lower. Starts were put in contact, so a barrier may lie between the gas and a structure here.", "known_errors": "Against 9 measured energies of hydrocarbons, N₂ and CO on graphite or graphene, r²SCAN+rVV10 passed our check. It missed them by 0.01 eV on average (3% of their mean), and changes between like cases by 0.02 eV (7%). The other methods' errors in the energies were 6% in rev-vdW-DF2 and 6% in RPBE-D3. None of those adsorbates had Cl or Nb, so this case counts as unchecked. In 76 adsorptions of molecules on silicon and, less often, its oxide and nitride, mostly weak ones, the mean differences from our values corrected to CCSD(T) were 8% (0.05 eV) for r²SCAN+rVV10, 10% for rev-vdW-DF2, 12% for ωB97M-V, 15% for RPBE-D3 and 17% for HSE06-D3. In 70 random cases, two searches that were at least as thorough as this one differed by over 0.05 eV in five (by up to 1.2 eV, or about 50%), and in a sixth only one of them found a minimum with the molecule whole. So a lower structure is missed in a few per cent or more. In 25 cases, 1.3 to 2 times the area moved the energy by 0.02 eV on average (1%), and 0.19 at most. In 27 cases on nine crystalline faces, a slab half as thick again moved it by 0.01 eV on average (1%) and 0.08 at most, but on rutile TiO₂(110) the thickness moved it by up to 0.3 eV (12%).", "adsorption_energy_eV": {"r²SCAN+rVV10": -0.46, "rev-vdW-DF2": -0.44, "RPBE-D3": -0.53, "HSE06-D3": -0.83, "ωB97M-V": -0.59}, "agreement": "The 5 functionals agree on the sign. They span 0.39 eV, or 85% of r²SCAN+rVV10's value.", "in_r²SCAN+rVV10": {"geometry": {"about": "A bond here is a distance within 0.4 Å of the sum of two covalent radii, or 0.3 Å with H.", "binding": "No atom of it is within bonding distance of the surface, and it has no ordinary hydrogen bond.", "pair_that_comes_nearest_to_a_bond_ang": {"adsorbate Nb to surface S": 3.82}, "height_of_its_lowest_Cl_over_the_outermost_S_ang": 3.22, "its_most_changed_bonds_free_and_adsorbed_ang": {"Nb–Cl": [[2.272, 2.316], [2.272, 2.313], [2.273, 2.236], [2.324, 2.308]]}, "largest_move_in_the_slab_but_for_H_ang": {"S": 0.03}, "shortest_distance_to_its_periodic_images_ang": 8.22}, "parts_of_the_energy_eV": {"straining_the_slab": 0.0, "straining_the_adsorbate": 0.09, "joining_the_two_in_those_shapes": -0.55}, "rVV10's_term_within_the_whole_eV": -0.42, "bader_charges_e": {"net_on_the_adsorbate's_atoms": -0.02}, "dipole_of_the_free_adsorbate_debye": 0.01, "shift_of_the_vacuum_level_on_adsorption_eV": -0.18, "vibrations": {"about": "Harmonic and unscaled. The slab is fixed. Modes against the surface are rough, and those under 100 cm⁻¹ aren't listed.", "free_per_cm": [433, 431, 396, 392, 320, 182, 182, 176, 147, 147], "adsorbed_per_cm": [449, 399, 393, 386, 312, 209, 163, 163, 141, 129, 125], "change_of_zero_point_energy_on_adsorption_eV": 0.01}, "structure": {"about": "In Å, from the slab's nearest atom, with z along the outward normal.", "cell_ang": [[12.693, 0.0, 0.0], [-6.346, 10.992, 0.0], [0.0, 0.0, 24.0]], "adsorbate": ["Nb -2.11 2.46 3.80", "Cl -2.13 2.45 6.04", "Cl -4.06 1.32 3.28", "Cl -0.15 3.59 3.32", "Cl -1.00 0.51 3.23", "Cl -3.24 4.38 3.23"], "nearest_atoms_of_the_slab": ["S 0.00 0.00 0.00", "S -3.18 5.51 0.00", "S -3.18 0.00 0.01", "S -4.77 2.76 0.01", "S -1.61 2.75 0.02", "S -0.01 5.51 0.02", "S 1.58 2.75 0.02", "S -6.35 0.01 0.02", "S -6.35 5.51 0.01", "S -1.59 -2.74 0.01"]}}, "orbital_levels_from_the_vacuum_eV": {"about": "A thin slab's edges differ from a thick crystal's, and may be those of either face. An empty level within 1.2 eV of the vacuum is left out.", "r²SCAN+rVV10": {"clean_slab_over_the_whole_zone": {"highest_filled": -6.16, "lowest_empty": -4.4}, "free_adsorbate": {"highest_filled": -8.13, "lowest_empty": -4.95}, "clean_slab_on_the_mesh": {"highest_filled": -6.19, "lowest_empty": -4.34}, "with_the_adsorbate_on_the_mesh": {"highest_filled": -5.99, "lowest_empty": -4.79, "shares_of_those_on_the_adsorbate": [0.01, 0.98]}}, "HSE06": {"clean_slab_over_the_whole_zone": {"highest_filled": -6.38, "lowest_empty": -4.23}, "free_adsorbate": {"highest_filled": -8.76, "lowest_empty": -4.71}, "clean_slab_on_the_mesh": {"highest_filled": -6.44, "lowest_empty": -4.16}, "with_the_adsorbate_on_the_mesh": {"highest_filled": -6.26, "lowest_empty": -4.53, "shares_of_those_on_the_adsorbate": [0.01, 0.98]}}}, "runs_below": "They are those on the slab with its adsorbate, and any that ran out of memory. The references' had like inputs, and are left out with their warnings. The first steps were stopped after six on purpose, which the DFT code can call a failure.", "run_times": ["relaxations with a learned potential, and not DFT (54 atoms): 9 s on one shared H100.", "search for poses with the learned potential PET-MAD-S 1.6.0 and D3 (54 atoms): 340 s on 16 vCPUs (AMD EPYC).", "r²SCAN+rVV10 first steps from several poses in the DFT code, 3 runs (54 atoms): 361 to 677 s each on 8 vCPUs (AMD EPYC, Intel Xeon).", "r²SCAN+rVV10 relaxation, 4 runs (54 atoms): 59 to 230 s each on 8 vCPUs (AMD EPYC, Intel Xeon).", "r²SCAN+rVV10 forces at displaced structures, for vibrations, in the DFT code (54 atoms): 3,200 s on 8 vCPUs (Intel Xeon).", "r²SCAN+rVV10 single point, 2 runs (54 atoms): 571 to 1,746 s each on 8 vCPUs (AMD EPYC, Intel Xeon).", "rev-vdW-DF2 and RPBE single points (54 atoms): 49 s on 8 vCPUs (AMD EPYC).", "HSE06 single point (54 atoms): 623 s on 8 vCPUs (AMD EPYC).", "run in the DFT code that needed more memory: 1,528 s on 8 vCPUs (AMD EPYC).", "ωB97M-V single point (54 atoms): 3,112 s on 16 vCPUs (Intel Xeon)."]}